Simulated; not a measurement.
{"formula": "CsNaTlSb", "space_group": "R3m", "property": "refractive index and optical absorption", "method": {"name": "r²SCAN with spin–orbit coupling, by independent particles, with the shift that would give HSE06's gap without the coupling, and without excitons, local fields or phonons", "program": "dft", "known_error": "In our tests it missed 15 measured gaps of compounds of Tl, Pb or Bi by 0.4 eV on average, mostly too low, and eight refractive indices were 4% too high."}, "notes": ["Each transition is smeared by 0.1 eV, which limits how well an onset is placed.", "The remaining notes are on the crystal's structure and ground state.", "Without spin–orbit coupling, a narrow gap in r²SCAN+rVV10 of a compound of Sb, Te, Hg or Tl can be too wide as well as too narrow.", "With spin–orbit coupling a gap in r²SCAN+rVV10 is usually too narrow, so it needn't be nearer the real one than the gap without."], "values": {"refractive_index_at_long_wavelengths": 3.27, "electronic_permittivity": 10.7, "refractive_index_at_589_nm": 3.59, "refractive_index_at_589_nm_by_polarisation": {"across c": 3.84, "along c": 3.05}, "birefringence_at_long_wavelengths": 0.632, "birefringence_at_589_nm": 0.797, "abbe_number": null, "onset_of_direct_absorption_at_1_per_μm_eV": 0.96, "onset_above_band_gap_eV": 0.17, "onset_of_direct_absorption_at_10_per_μm_eV": 1.36, "direct_absorption_at_589_nm_per_μm": 33, "efficiency_of_an_ideal_solar_cell_0.5_μm_thick_by_direct_absorption_percent": 23.3}, "structure": {"cell": {"a": 5.186, "c": 20.263}, "sites": [["Cs", "3a", 0, 0, 0], ["Na", "3a", 0, 0, 0.4734], ["Tl", "3a", 0, 0, 0.2104], ["Sb", "3a", 0, 0, 0.8005]], "relaxed_in": "r²SCAN+rVV10", "starting_structure": "a calculated one from the Alexandria database"}, "ground_state": {"method": "r²SCAN+rVV10", "program": "dft", "energy_above_hull_meV_per_atom": 38, "magnetic_order": "none"}, "notes_on_the_results": {"notes": ["Every transition is moved up by 0.16 eV, which without the coupling would make the least direct gap 1.37 eV, as in HSE06. The coupling narrows r²SCAN's least direct gap by 0.42 eV, to 0.80 eV, which the shift makes 0.96 eV. It narrows r²SCAN's band gap by 0.29 eV, and the same change turns the 1.07 eV in HSE06 into 0.79 eV.", "Up to 8 eV, the mean ε₂, smoothed by 0.1 eV, has peaks of 16 at 2.7 eV and 3.2 at 6.0 eV.", "Light of 589 nm lies above the direct gap, so the index there is the real part of a complex one, which we haven't tested and which can change fast with the wavelength. The mean index doesn't rise from 656 nm to 486, where it is 3.79 and 3.49, so it has no Abbe number.", "Sunlight (AM1.5G) offers 55.4 mA/cm² above the band gap of 0.79 eV, of which a film 500 nm thick on a mirror, with no reflection at its front, absorbs 50.5 by direct transitions. With only the radiative loss of a perfect absorber with that gap, a film's efficiency would be 23.3%.", "Without the coupling, by the same functional and shift, absorption would reach 1 per μm at 1.37 eV, which is 0.30 eV above its band gap of 1.07 eV; at 589 nm the absorption would be 23 per μm and the index 4.08; a film's efficiency would be 24.2%."]}, "run_times": {"this_property": ["r²SCAN single point, 2 runs (4 atoms): 6 s (245 k-points) and 9 s (108 k-points) on 4 vCPUs (Intel Xeon).", "r²SCAN single point with band energies, 3 runs (4 atoms, 196 k-points): from 9 s (bands at 41 k-points) to 15 s (bands at 100 k-points) on 4 vCPUs (Intel Xeon), summing to 33 s.", "HSE06 single point with band energies (4 atoms, 108 k-points, bands at 6 k-points): 30 s on 16 vCPUs (Intel Xeon).", "r²SCAN+SOC single point with band energies (4 atoms, 108 k-points, with a search for the band edges over many further k-points): 13 s on 16 vCPUs (Intel Xeon).", "r²SCAN+SOC single point with independent-particle optics (4 atoms, 196 k-points, 12,544-point k-mesh for the optics, 100 bands): 4.8 min on 16 vCPUs (Intel Xeon).", "r²SCAN single point with independent-particle optics (4 atoms, 196 k-points, 12,544-point k-mesh for the optics, 50 bands): 2.2 min on 16 vCPUs (Intel Xeon).", "r²SCAN single point with independent-particle optics (4 atoms, 196 k-points, 50 bands, k·p interpolation between the k-points): 22 s on 4 vCPUs (Intel Xeon).", "Together these used 2.1 vCPU-hours."]}}